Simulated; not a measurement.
{"formula": "Sr2Hf7O16", "space_group": "R-3", "property": "Seebeck coefficient against doping and temperature", "of": {"carriers": "electrons"}, "method": {"name": "Boltzmann equation at a constant relaxation time, on r²SCAN's bands with spin–orbit coupling", "program": "The DFT code and BoltzTraP2 26.3.1", "known_error": "In our only tests with gaps over 1 eV in r²SCAN, on three oxides and TiCoSb, whose gaps reach 2.2 eV, it fell short of all 14 measured coefficients, typically by a third. Our checks add no k-points between the lines that a note describes, so a value can occasionally be off by several times what they show, above all where many bands cross near an edge, as in a supercell."}, "notes": ["Each mass is that of one parabolic band with as many electrons and the same conductivity or Seebeck coefficient.", "The values without an axis are for grains of all orientations side by side.", "While one sign of carrier conducts, the coefficient depends on how the relaxation time changes with energy, and not on its length. The second set of values has scattering in proportion to the density of states, which in doped crystals missed measurements by more, nearly always falling short, and sometimes had the wrong sign.", "Doping only moves the Fermi level in the static crystal's bands, which is crude at 10²¹ per cm³. Phonon drag and polarons are left out, and whether the crystal can be so doped or so heated isn't calculated.", "The remaining notes are on the crystal's structure and ground state.", "The gap in r²SCAN is typically 20 to 30% too narrow, by our tests."], "caution": "Some of these results are doubtful; see the notes after them.", "structure": {"cell": {"a": 6.376, "c": 26.664}, "sites": [["Sr", "6c", 0, 0, 0.3337], ["Hf", "3a", 0, 0, 0], ["Hf", "18f", 0.0022, 0.3703, 0.8848], ["O", "6c", 0, 0, 0.2362], ["O", "6c", 0, 0, 0.4296], ["O", "18f", 0.0053, 0.2785, 0.9574], ["O", "18f", 0.0129, 0.2864, 0.1367]], "relaxed_in": "r²SCAN", "starting_structure": "a calculated one from the Materials Project"}, "values": {"net_doping_per_cm3": [1e+18, 1e+19, 1e+20, 1e+21], "seebeck_coefficient_microvolt_per_K": {"300 K": [-690, -491, -293, -101], "600 K": [-752, -553, -355, -160], "900 K": [-791, -592, -394, -198]}, "seebeck_coefficient_with_scattering_by_density_of_states_microvolt_per_K": {"300 K": [-667, -469, -270, -76], "600 K": [-727, -528, -330, -135], "900 K": [-766, -568, -370, -174]}, "seebeck_coefficient_by_axis_microvolt_per_K": {"a": {"300 K": [-684, -486, -288, -94], "600 K": [-743, -544, -346, -150], "900 K": [-778, -580, -382, -185]}, "c": {"300 K": [-732, -533, -336, -146], "600 K": [-798, -600, -402, -205], "900 K": [-841, -642, -444, -248]}}, "conductivity_over_relaxation_time_1e18_per_ohm_m_s": {"300 K": [0.009, 0.09, 0.89, 7.3], "600 K": [0.0064, 0.064, 0.63, 5.5], "900 K": [0.0049, 0.049, 0.48, 4.4]}, "conductivity_over_relaxation_time_by_axis_1e18_per_ohm_m_s": {"a": {"300 K": [0.012, 0.12, 1.2, 9.4], "600 K": [0.0081, 0.08, 0.79, 6.7], "900 K": [0.0059, 0.059, 0.58, 5.1]}, "c": {"300 K": [0.003, 0.03, 0.3, 3.2], "600 K": [0.003, 0.03, 0.3, 3.0], "900 K": [0.0029, 0.029, 0.29, 2.9]}}, "fermi_level_above_the_conduction_band_bottom_eV": {"300 K": [-0.16, -0.1, -0.04, 0.05], "600 K": [-0.36, -0.24, -0.12, 0.01], "900 K": [-0.58, -0.41, -0.23, -0.03]}, "conductivity_mass_in_electron_masses": {"300 K": [3.1, 3.1, 3.2, 3.8], "600 K": [4.4, 4.4, 4.5, 5.1], "900 K": [5.8, 5.8, 5.8, 6.4]}, "seebeck_mass_in_electron_masses": {"300 K": [4.6, 4.6, 4.5, 3.7], "600 K": [3.7, 3.7, 3.7, 3.4], "900 K": [3.3, 3.3, 3.3, 3.2]}, "highest_power_factor_over_relaxation_time_1e10_W_per_m_K2_s": {"300 K": 10, "600 K": 14, "900 K": 17}, "doping_at_that_power_factor_per_cm3": {"300 K": 4e+20, "600 K": 7e+20, "900 K": 1e+21}, "seebeck_coefficient_at_that_power_factor_microvolt_per_K": {"300 K": -182, "600 K": -188, "900 K": -198}, "gap_of_these_bands_eV": 5.01}, "ground_state": {"method": "r²SCAN", "program": "dft", "energy_above_hull_meV_per_atom": 4, "magnetic_order": "none"}, "notes_on_the_results": {"notes": ["The bands have a gap of 5.01 eV, against a gap of 5.02 eV without spin–orbit coupling.", "Within 0.3 eV of their bottom, the conduction bands have minima at a point near k = (0.29, 0.36, 0.76) (2 valleys), at a point near k = (0.62, −0.38, 0.71) (6 valleys, 0.16 eV higher) and at Γ (one valley, 0.28 eV higher). Here k is in the reciprocal axes of the conventional cell. Valleys with a barrier of under 15 meV between them count as one. Where two bands cross, the interpolation can make the crossing look like a valley.", "The sums count the calculated bands' states within 1.2 eV of the band edges, with BoltzTraP2's limit on the Fermi function's argument (fd._FD_XMAX) set to 60. For the second set, our script finds the mean squared velocity at each energy in bins of 0.005 meV, on up to eight randomly shifted k-meshes.", "BoltzTraP2 interpolated the bands from 233 k-points that symmetry leaves distinct, and misses further points near the edges by about 1 meV. The crystal's lattice planes lie up to 8.9 Å apart, so each k-point near a band edge was put on a line of 16 across the zone, at right angles to those planes. As a check, the sums were repeated with lines of half as many, and with a Fourier series that is smoother from one line to the next, each time with other random shifts. That changes the given tables of Seebeck coefficients and conductivities by 4% or less, with a coefficient's size taken as at least 86 μV/K and at most 500.", "The highest power factor is sought among the dopings of 10¹⁷ to 10²¹ per cm³ that give the coefficient the carriers' own sign, and leave the Fermi level within 0.5 eV of the gap. At 900 K it is still rising at one of those limits."]}, "run_times": {"this_property": ["r²SCAN+SOC single point with band energies, 2 runs (25 atoms, 32 k-points): 48 s (bands at 35 k-points) and 85 s (bands at 79 k-points) on 16 vCPUs (AMD EPYC).", "r²SCAN+SOC single point with band energies, 2 runs (25 atoms, 32 k-points): 3.1 min (bands at 82 k-points) and 4.0 min (bands at 83 k-points) on 16 vCPUs (Intel Xeon).", "BoltzTraP2, band interpolation and Boltzmann transport, 3 runs (25 atoms, 24 bands): from 25 s (117 irreducible k-points) to 29 s (233 irreducible k-points) on 4 vCPUs (Intel Xeon), summing to 83 s.", "BoltzTraP2, band interpolation and search for valleys (25 atoms, 24 bands, 74 irreducible k-points): 3 s on 4 vCPUs (AMD EPYC).", "Together these used 2.6 vCPU-hours."]}}